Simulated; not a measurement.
{"formula": "Sc6Sb2AsSe3", "space_group": "C2/m", "property": "relaxed structure and formation energy", "method": {"name": "r²SCAN", "program": "dft", "known_error": "On compounds other than oxides and halides in our tests, it missed measured formation enthalpies by 0.06 eV per atom and volumes by 1.6% on average. Its competing phases and elements may have used any of our builds. Put on one zero, their energies agreed within 0.13 meV per atom in nine of ten, but about one magnetic run in fifty ended in another state."}, "notes": ["A learned potential took the relaxation's first steps, and DFT finished it. No distortion of lower symmetry was looked for, except any that an order of spins or orbitals brings, so the crystal may be unstable against one.", "The values with spin–orbit coupling rest on a further run, with no atom moved. All the others leave it out.", "The hull is built from a list of measured and predicted phases of these elements, in the same method. Most of those were relaxed by a learned potential and then loosely by DFT, which in a few left the potential's cell as it was.", "In our tests the cohesive energies of 22 transition metals missed by 0.4 eV per atom on average, and a compound carries its elements' errors in proportion.", "The states at the Fermi level are averaged over about 0.1 eV.", "A label such as Sc1 counts that element's sites, in the structure's order.", "Our list of phases has no other structure of this formula, so none was compared."], "values": {"formation_energy_eV_per_atom": -1.548, "energy_above_hull_meV_per_atom": 37, "cohesive_energy_eV_per_atom": 4.86, "band_gap_eV": 0.0, "states_at_fermi_level_per_eV_per_atom": 0.42, "unenhanced_sommerfeld_coefficient_mJ_per_K2_per_mol_of_atoms": 1.0, "density_g_per_cm3": 5.16, "volume_Å3_per_atom": 22.13, "magnetic_order": "none", "formation_energy_with_spin_orbit_eV_per_atom": -1.548, "band_gap_with_spin_orbit_eV": 0.0, "states_at_fermi_level_with_spin_orbit_per_eV_per_atom": 0.42, "dimensions_of_bonding": 3, "is_polar": false, "nearest_neighbours_Å": {"Sc–As": 2.68, "Sc–Se": 2.71, "Sc–Sb": 2.86}, "neighbours": {"Sc1": "1 As at 2.68 Å, 3 Se (2 at 2.75 and 1 at 2.93 Å) and 2 Sb at 2.86 Å [ScAsSe₃, with angles of 88, 92, 94 and 178°]", "Sc2": "3 Se (1 at 2.71 and 2 at 2.75 Å) and 3 Sb (2 at 2.87 and 1 at 2.90 Å)", "Sc3": "2 As at 2.72 Å, 3 Se (1 at 2.80 and 2 at 2.89 Å) and 1 Sb at 2.87 Å", "Sb": "6 Sc (2 at 2.86, 3 at 2.87 and 1 at 2.90 Å) [octahedron, angles 85 to 94°]", "As": "6 Sc (2 at 2.68 and 4 at 2.72 Å) [AsSc₆ octahedron, angles 87 to 93°]", "Se1": "6 Sc (2 at 2.71 and 4 at 2.89 Å) [SeSc₆ octahedron, angles 86 to 94°]", "Se2": "6 Sc (4 at 2.75, 1 at 2.80 and 1 at 2.93 Å) [SeSc₆ octahedron, angles 85 to 93°]"}, "shortest_distances_of_other_pairs_Å": {"Sc–Sc": 3.74, "Sb–Sb": 3.93}, "lowest_mixture_of_other_formulas": [{"formula": "Sc2SbSe", "space_group": "Pnma", "share_of_atoms": 0.667, "formation_energy_eV_per_atom": -1.494, "structure_is_by_analogy": true}, {"formula": "Sc2AsSe", "space_group": "P6_3/mmc", "share_of_atoms": 0.333, "formation_energy_eV_per_atom": -1.767, "structure_is_from": "Alexandria"}], "energy_above_that_mixture_meV_per_atom": 37}, "structure": {"cell": {"a": 17.339, "b": 3.953, "c": 7.96, "beta": 103.2}, "sites": [["Sc", "4i", 0.1589, 0, 0.0715], ["Sc", "4i", 0.1606, 0, 0.5925], ["Sc", "4i", 0.4979, 0, 0.234], ["Sb", "4i", 0.3321, 0, 0.6642], ["As", "2a", 0, 0, 0], ["Se", "2c", 0, 0, 0.5], ["Se", "4i", 0.3322, 0, 0.1637]], "relaxed_in": "r²SCAN", "before_relaxation": {"source": "a calculated one from the Alexandria database", "space_group": "C2/m", "cell": {"a": 17.416, "b": 3.957, "c": 7.974, "beta": 103.33}, "sites": [["Sc", "4i", 0.1586, 0, 0.0716], ["Sc", "4i", 0.1594, 0, 0.5942], ["Sc", "4i", 0.4977, 0, 0.2351], ["Sb", "4i", 0.3315, 0, 0.6626], ["As", "2a", 0, 0, 0], ["Se", "2c", 0, 0, 0.5], ["Se", "4i", 0.3318, 0, 0.1625]]}}, "notes_on_the_results": {"notes": ["Through its 1 As and 3 Se, Sc1 shares edges with 5 Sc, and corners with 10 Sc (Sc–As/Se–Sc 92 to 180°). Through its 3 Se, Sc2 shares edges with 3 Sc, and corners with 9 Sc (Sc–Se–Sc 92 to 180°). Through its 2 As and 3 Se, Sc3 shares edges with 8 Sc, and corners with 9 Sc (Sc–As/Se–Sc 92 to 180°). That count leaves out Sb.", "The formation energy is relative to hcp Sc (ferromagnetic in r²SCAN, unlike the real metal; the moments lower that metal by about 40 meV per Sc atom), rhombohedral Sb, black As (not its usual form) and trigonal Se.", "No lower state came from starting with parallel spins."]}, "run_times": {"relaxation_and_ground_state": ["The learned potential PET-MAD, first guess at the structure, which DFT may not use (12 atoms): 13 s on 4 vCPUs (AMD EPYC).", "r²SCAN single point, 2 runs (12 atoms): 18 s (36 k-points, spin-polarised) and 18 s (144 k-points, light settings) on 4 vCPUs (AMD EPYC).", "r²SCAN single point, 3 runs (12 atoms): from 13 s (144 k-points, spin-polarised, light settings) to 14 s (405 k-points) on 16 vCPUs (AMD EPYC), summing to 40 s.", "r²SCAN relaxation (12 atoms, 160 k-points, 5 steps): 15 s on 16 vCPUs (AMD EPYC).", "r²SCAN single point with band energies (12 atoms, 200 k-points, bands at 282 k-points): 19 s on 16 vCPUs (AMD EPYC).", "r²SCAN single point with density of states (12 atoms, 80 k-points, 640-point k-mesh for the density of states): 11 s on 16 vCPUs (AMD EPYC).", "r²SCAN+SOC single point with density of states (12 atoms, 80 k-points, 640-point k-mesh for the density of states): 57 s on 16 vCPUs (AMD EPYC).", "Together these used 41 vCPU-minutes."]}}